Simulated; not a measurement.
{"title": "Further dissociation, on bare Mo(110): first SiH₄ dissociates at its bond to H; and in this step the fragment gives H to the face", "sort": "further dissociation", "process": "Steps of this sort occur in chemical vapour and atomic layer deposition. These molecules and this surface are one of many combinations that were calculated for comparison, and need not be a working process.", "equation": "SiH₃* → SiH₂* + H*", "notation": "A star marks what is bound to the surface.", "surface": "bare Mo(110), carrying the product of SiH₄ → SiH₃* + H*. Its Si atom is bonded to three Mo of the face's own", "molecules": ["SiH₄, silane"], "series": [{"series": "on several surfaces: first SiH₄ dissociates at its bond to H; and in this step the fragment gives H to the face", "what_changes": "the surface", "here": "bare Mo(110)"}, {"series": "on bare Mo(110): SiH₄ loses one H after another, the first as it arrives from the gas", "what_changes": "the number of ligands already lost", "here": 1}], "method": {"slab": "The slab was cut from the bulk crystal, with 4 atomic layers. The lowest 2 are held at the bulk's places. The cell has r²SCAN+rVV10's own lattice constants. For this record DFT relaxed all but the 32 held atoms of the slab's 69 (Mo₆₄SiH₄), in a periodic cell of 10.89 by 10.89 Å at 109° (1.12 nm²) that is 22.5 Å high.", "dft": "Plane-wave PAW DFT in our DFT code, with a cutoff of 510 eV (around which the plane waves fade out), a 3×3 mesh of k-points centred on Γ, Gaussian smearing of 0.2 eV and a dipole correction. Structures were converged on r²SCAN+rVV10's own forces, to 0.03 eV/Å unless a doubt says otherwise, by our optimiser, in which a learned potential only chooses the next point. Each energy is then a single point with a search for lower electronic states, magnetic ones included. The values in rev-vdW-DF2 and RPBE are such single points on r²SCAN+rVV10's structures, and not those methods' own minima or saddles. RPBE has no dispersion term, so can put a state that dispersion binds, as it does a large adsorbed molecule, far too high.", "search": "Paths were searched with the potential PET-MAD (PET-MAD-S 1.6, learned from r²SCAN without spin), with D3(BJ) added. From 9 choices of reacting atoms it relaxed 160 poses with the bonds half made, tried to climb from 26 of them to saddles, and drove the bonds from 20 other starts, and found 8 paths, repeats included. The choices were of these sorts: towards a MoH bonded to ten Mo and one Si; towards a Mo atom bonded to ten Mo. A second learned potential made 135 further searches for saddles. 5 of the lowest paths were then tried in DFT. The record gives one that runs downhill from the gas if there is one, and otherwise the lowest, preferring those without side reactions. A lower path, or another reaction altogether, may exist.", "zero_point_terms": "They are harmonic, from the vibrations of 9 atoms at and around the reacting bonds, with all the others held. Each is for r²SCAN+rVV10's own states, and needn't suit a method whose value is between others.", "warnings": "The optimiser's points go through the program's interface for dynamics, which can warn of a trajectory's energy whenever the search jumps to an unrelated structure. A real change of electronic state at a given structure shows against its single point, and is then listed as a doubt."}, "known_errors": ["This sort of step hasn't been checked against measurements. Where 17 of our saddles' energies from the gas were set against experiments, mostly for small molecules on silicon and metals, r²SCAN+rVV10 was off by 0.38 eV on average (70% of their mean size), and too low in 16. On the same structures the error was 0.30 eV (55%) in rev-vdW-DF2, 0.28 eV (51%) in RPBE.", "In 97 random steps of this kind, searched with one potential, a second search with twice the tries found a path more than 0.1 eV lower, or one with no barrier, in 16, where barriers averaged 0.9 eV. Three slower ones hadn't ended, and neither search can find a mechanism that wasn't among its routes.", "On our structures, mostly of non-metals, VASP's single points repeated 133 of r²SCAN+rVV10's barriers to 0.008 eV on average (1% of their mean size), and 159 reaction energies to 0.012 eV (1%). A finer k-mesh moved such values by under 0.01 eV on average (under 1%), and by 0.17 eV at most.", "Energies are electronic ones, extrapolated to no smearing, with no zero-point, thermal or entropy terms and no spin–orbit coupling. They hold for this slab and coverage, and the slab's size wasn't varied for this case."], "reacting_bonds": {"site_and_mechanism": "towards a Mo atom bonded to ten Mo", "bonds_to_break": ["Si65–H69"], "pairs_that_the_search_drew_together": ["H69–Mo55"]}, "outcome": "No barrier was found along this path. DFT followed it downhill to the reacted state. It starts 0.00 eV above the surface before the step. That took a rough scan of the bonds' lengths out of a shallow minimum, which rose by no more than 0.02 eV.", "values": [{"quantity": "barrier from the path's start to its end", "definition": "No saddle was found, in r²SCAN+rVV10. The other methods didn't test that.", "eV": {"r²SCAN+rVV10": 0.0}}, {"quantity": "reaction energy", "definition": "The energy of the path's end less that of the surface before the step. It's negative where the step releases energy. The product is the minimum in which this path ends, and may not be the lowest.", "eV": {"r²SCAN+rVV10": -0.23, "rev-vdW-DF2": -0.21, "RPBE": -0.18}, "agreement": "The slab's 2 methods with dispersion agree on the sign, and span 0.02 eV, or 9% of r²SCAN+rVV10's value. RPBE, without dispersion, has the same sign as r²SCAN+rVV10.", "zero_point_term_to_add_eV": {"r²SCAN+rVV10": -0.01}}, {"quantity": "reaction energy to the lowest product found", "definition": "The same equation's energy, to the lowest product of a separate search over sites and conformers, which a learned potential proposed and DFT relaxed. No path to that product was calculated. This case's series take this value. Its route or site, before it relaxed: towards a MoH bonded to ten Mo and one Si. In it Si65 is bonded to H68, H69, Mo51, Mo56, Mo52 and Mo55; H66 is bonded to Mo60, Mo56 and Mo57.", "eV": {"r²SCAN+rVV10": -0.46, "rev-vdW-DF2": -0.41, "RPBE": -0.39}, "agreement": "The slab's 2 methods with dispersion agree on the sign, and span 0.05 eV, or 11% of r²SCAN+rVV10's value. RPBE, without dispersion, has the same sign as r²SCAN+rVV10."}], "states": {"about": "All of these are r²SCAN+rVV10's, unless a key names another method. An atom's number is its place in the cell, and a bonded neighbour is any atom within about 1.3 times the sum of the covalent radii, which at a saddle can be a mere contact. Energies count from the surface before the step, with any arriving gas far away. Stiff vibrations are the harmonic ones above 1300 cm⁻¹, of the atoms around the reacting bonds alone. A d band's centre is taken from 10 eV below the Fermi level to 5 eV above. The dipole is the whole cell's, and is positive where its positive end is on top.", "in_order": [{"state": "the surface before the step", "is": "a minimum", "energy_eV": 0.0, "lengths_Å": {"Si65–H69": 1.72, "H69–Mo55": 2.93}, "stiff_vibrations_per_cm": [1506, 1513, 2198], "bonded_neighbours_Å": {"Mo55": "10 Mo at 2.65 to 3.16", "Si65": "H68 1.48, H69 1.72, H66 1.72, Mo51 2.52, Mo56 2.52, Mo52 2.56", "H69": "Si65 1.72, Mo51 1.85"}, "bader_charges_e": {"Mo55": 0.05, "Si65": 1.24, "H69": -0.59}, "work_function_eV": 4.6, "d_band_centres_from_the_fermi_level_eV": {"Mo55": -0.42}, "dipole_e_Å": 0.14}, {"state": "the path's start", "is": "a minimum", "energy_eV": 0.0, "lengths_Å": {"Si65–H69": 1.71, "H69–Mo55": 2.94}}, {"state": "the path's end", "is": "a minimum", "energy_eV": -0.23, "lengths_Å": {"Si65–H69": 2.74, "H69–Mo55": 2.09}, "stiff_vibrations_per_cm": [1550, 2183], "bonded_neighbours_Å": {"Mo55": "H69 2.09, 10 Mo at 2.68 to 3.17", "Si65": "H68 1.49, H66 1.71, Mo56 2.46, Mo51 2.52, Mo52 2.58", "H69": "Mo51 1.92, Mo50 1.97, Mo55 2.09"}, "bader_charges_e": {"Mo55": 0.17, "Si65": 0.8, "H69": -0.46}, "work_function_eV": 4.65, "dipole_e_Å": 0.11, "other_bonds_since_the_reactants": "Mo50–H69 formed"}]}, "structures": {"about": "Positions in Å of the reacting groups and the atoms that hold them, with the vacuum along +z. The slab is periodic in its plane, so two bonded atoms may be printed a cell apart. The minima and saddles are r²SCAN+rVV10's.", "the path's start": "Mo50 6.36 -2.59 12.60; Mo51 5.45 -0.01 12.63; Mo52 4.52 2.58 12.69; Mo55 8.22 -0.03 12.59; Mo56 7.27 2.57 12.63; Si65 5.96 1.56 14.53; H66 7.54 2.21 14.42; H68 5.97 1.55 16.01; H69 5.91 -0.15 14.41", "the path's end": "Mo50 6.36 -2.60 12.60; Mo51 5.43 -0.03 12.63; Mo52 4.52 2.57 12.70; Mo55 8.18 -0.03 12.65; Mo56 7.29 2.61 12.61; Si65 6.08 1.56 14.48; H66 7.58 2.38 14.40; H68 6.19 1.35 15.95; H69 6.67 -1.01 13.71"}, "run_times": ["search for the lowest product with the learned potential PET-MAD and D3(BJ), 2 runs (69 atoms): 135 to 162 s each on 16 vCPUs (AMD EPYC, Intel Xeon).", "first guesses at the step's saddles with the learned potential PET-MAD and D3(BJ), 2 runs (69 atoms): 241 to 258 s each on 16 vCPUs (AMD EPYC).", "relaxations with a learned potential, and not DFT, 2 runs (69 atoms): 15 to 33 s each on one shared H100.", "checks of the proposed structures with the learned potential PET-MAD and D3(BJ), 3 runs (69 atoms): 10 to 65 s each on 8 vCPUs (AMD EPYC).", "r²SCAN+rVV10 relaxation in our DFT code, with the learned potential PET-MAD choosing the steps, 8 runs (64 to 69 atoms): 86 to 1,178 s each on 16 vCPUs (AMD EPYC, Intel Xeon).", "r²SCAN+rVV10 single point in our DFT code, with a search for lower electronic states, 10 runs (64 to 69 atoms): 402 to 1,554 s each on 16 vCPUs (AMD EPYC, Intel Xeon).", "r²SCAN+rVV10 relaxation of a molecule in our DFT code, with the learned potential PET-MAD choosing the steps (5 atoms): 16 s on 8 vCPUs (AMD EPYC).", "r²SCAN+rVV10 single point of a molecule in our DFT code, with a search for lower electronic states (5 atoms): 19 s on 8 vCPUs (AMD EPYC).", "search for the step's paths with the learned potential PET-MAD and D3(BJ) (69 atoms): 636 s on 16 vCPUs (AMD EPYC).", "searches for saddles and their ends with a learned potential, and not DFT, 3 runs (69 atoms): 13 to 164 s each on one shared H100.", "turning groups about their bonds, with no energies: 2 s on 4 vCPUs (Intel Xeon).", "r²SCAN+rVV10 search for saddles and their ends in our DFT code, with the learned potential PET-MAD choosing the steps (69 atoms): 3,511 s on 16 vCPUs (Intel Xeon).", "rev-vdW-DF2 single point in our DFT code, with a search for lower electronic states, 3 runs (69 atoms): 343 to 625 s each on 16 vCPUs (Intel Xeon).", "RPBE single point in our DFT code, with a search for lower electronic states, 3 runs (69 atoms): 235 to 594 s each on 16 vCPUs (AMD EPYC, AMD EPYC 9755).", "r²SCAN+rVV10 force constants by finite differences in our DFT code, 2 runs (69 atoms): 1,121 to 2,569 s each on 16 vCPUs (AMD EPYC, AMD EPYC 9755)."]}